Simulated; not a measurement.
{"formula": "Fr3Fe2Cl8", "space_group": "C2/m", "property": "relaxed structure and formation energy", "method": {"name": "r²SCAN+U+rVV10 (U = 2.5 eV on Fe)", "program": "dft", "known_error": "On oxides and halides with a U in our tests, it missed measured formation enthalpies by 0.03 eV per atom and volumes by 2% on average."}, "notes": ["DFT took every step of the relaxation. No distortion of lower symmetry was looked for, except any that an order of spins or orbitals brings, so the crystal may be unstable against one.", "The values with spin–orbit coupling rest on a further run, with no atom moved and the spins started along c. All the others leave it out.", "The hull is built from a list of measured and predicted phases of these elements, in the same method. Most of those were relaxed by a learned potential and then loosely by DFT, which in a few left the potential's cell as it was.", "The energies of the metals with a U, and of O₂, F₂ and Cl₂, each have a shift that is fitted to measured formation enthalpies.", "The states at the Fermi level are averaged over about 0.1 eV.", "A label such as Fr1 counts that element's sites, in the structure's order.", "The formation energy is relative to bcc Fr (a calculated form, as the solid has never been made), Fe's fitted energy and Cl₂'s fitted energy.", "Nearly all the compounds of Fr from which the hull is built are copies of like elements' compounds, so a missing competing phase is likelier than usual.", "Francium has no stable isotope, so this crystal is radioactive.", "r²SCAN+U+rVV10 can choose the wrong magnetic order, or give one to a crystal that really has none.", "With a U, an order of the d orbitals can distort a crystal far more than it really does."], "caution": "Some of these results are doubtful; see the notes after them.", "structure": {"cell": {"a": 12.608, "b": 7.226, "c": 10.323, "beta": 113.19}, "sites": [["Fr", "2a", 0, 0, 0], ["Fr", "4i", 0.2072, 0, 0.6218], ["Fe", "4i", 0.4092, 0, 0.2257], ["Cl", "4i", 0.2668, 0, 0.3066], ["Cl", "4i", 0.3302, 0, 0.9888], ["Cl", "8j", 0.0216, 0.2496, 0.3122]], "relaxed_in": "r²SCAN+U+rVV10 (U = 2.5 eV on Fe)", "before_relaxation": {"source": "a guess, made by putting other elements into another crystal's structure, with its cell estimated from like compounds, by learned potentials and a fit to DFT's volumes", "space_group": "R-3m", "cell": {"a": 7.406, "c": 28.647}, "sites": [["Fr", "3a", 0, 0, 0], ["Fr", "6c", 0, 0, 0.2085], ["Fe", "6c", 0, 0, 0.4111], ["Cl", "6c", 0, 0, 0.3324], ["Cl", "18h", 0.1664, 0.8336, 0.562]]}}, "values": {"formation_energy_eV_per_atom": -1.676, "energy_above_hull_meV_per_atom": 47, "band_gap_eV": 0.0, "states_at_fermi_level_per_eV_per_atom": 0.77, "unenhanced_sommerfeld_coefficient_mJ_per_K2_per_mol_of_atoms": 1.81, "density_g_per_cm3": 4.09, "volume_Å3_per_atom": 33.25, "magnetic_order": "ferromagnetic", "kind_of_order_is_decided_in_this_method": false, "net_moment_μB_per_formula_unit": 9.0, "formation_energy_with_spin_orbit_eV_per_atom": -1.676, "band_gap_with_spin_orbit_eV": 0.0, "states_at_fermi_level_with_spin_orbit_per_eV_per_atom": 0.77, "dimensions_of_bonding": 3, "is_polar": false, "nearest_neighbours_Å": {"Fe–Cl": 2.25, "Fr–Cl": 3.48}, "neighbours": {"Fr1": "12 Cl (6 at 3.60 to 3.61 and 6 at 4.18 to 4.21 Å)", "Fr2": "10 Cl at 3.48 to 3.69 Å", "Fe": "4 Cl (3 at 2.25 and 1 at 2.26 Å) [FeCl₄ tetrahedron]", "Cl1": "1 Fe at 2.26 Å and 4 Fr (1 at 3.60, 1 at 3.62 and 2 at 3.68 Å)", "Cl2": "1 Fe at 2.25 Å and 4 Fr (1 at 3.48, 2 at 4.18 and 1 at 4.21 Å)", "Cl3": "1 Fe at 2.25 Å and 4 Fr (2 at 3.61 and 2 at 3.69 Å)"}, "lowest_mixture_of_other_formulas": [{"formula": "Fr3Fe2Cl9", "space_group": "P6_3/mmc", "share_of_atoms": 0.538, "formation_energy_eV_per_atom": -1.666, "structure_is_by_analogy": true}, {"formula": "FrFeCl3", "space_group": "C2/m", "share_of_atoms": 0.385, "formation_energy_eV_per_atom": -1.707, "structure_is_by_analogy": true}, {"formula": "FrCl", "space_group": "Pm-3m", "share_of_atoms": 0.077, "formation_energy_eV_per_atom": -2.21, "structure_is_by_analogy": true}], "energy_above_that_mixture_meV_per_atom": 47}, "notes_on_the_results": {"notes": ["The crystal's relaxation began in space group R-3m with 13 atoms in the primitive cell, and didn't keep that symmetry.", "No other structure of this formula was found to lie lower.", "The magnetic order is undecided, since the lowest states are too close to rank with confidence.", "Occupations of the d shells' natural orbitals, out of 1 for each spin, with U = 2.5 eV on Fe: Fe, majority 1.00 × 5 and minority 0.59, 0.16 × 2, 0.12, 0.08.", "The electrons with a U may settle in several states, and this is the lowest that a search found in this cell. The orbitals with a U have less symmetry than the starting structure, and the atoms were free to follow.", "The crystal comes out as a metal with its U, which suits insulators: a U favours moments, and an order of charges or orbitals that would open a gap can be missed."]}, "run_times": {"relaxation_and_ground_state": ["r²SCAN+U+rVV10 single point, 10 runs (13 atoms): from 47 s (15 k-points, spin-polarised, light settings) to 6.1 min (25 k-points, spin-polarised) on 4 vCPUs (Intel Xeon), summing to 26 min.", "r²SCAN+U+rVV10 single point, 16 runs (spin-polarised, light settings): from 33 s (13 atoms, 48 k-points) to 87 s (26 atoms, 32 k-points) on 16 vCPUs, summing to 15 min.", "r²SCAN+U+rVV10 search for the lowest filling of the orbitals, 3 runs (13 atoms, spin-polarised, light settings): from 71 s to 15 min (both of those: 9 k-points) on 4 vCPUs (Intel Xeon), summing to 27 min.", "r²SCAN+U+rVV10 relaxation, 5 runs (spin-polarised): from 2.2 min (13 atoms, 240 k-points, 2 steps) to 14 min (26 atoms, 120 k-points, 2 steps) on 16 vCPUs, summing to 36 min.", "r²SCAN+U+rVV10 single point with band energies, 2 runs (13 atoms, 240 k-points, spin-polarised): 2.1 min (bands at 5 k-points) and 4.8 min (bands at 168 k-points) on 16 vCPUs (Intel Xeon).", "r²SCAN+U+rVV10 single point with density of states (13 atoms, 48 k-points, 384-point k-mesh for the density of states, spin-polarised): 2.7 min on 16 vCPUs (Intel Xeon).", "r²SCAN+U+rVV10+SOC single point with density of states (13 atoms, 48 k-points, 384-point k-mesh for the density of states): 12 min on 16 vCPUs (Intel Xeon).", "Together these used 23 vCPU-hours."]}}